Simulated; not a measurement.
{"material": "amorphous Zr₅₄Hf₄₆ oxide", "family": "amorphous high-κ oxides", "design": {"base": "Hf", "second": "Zr", "second_percent": 54, "third": null, "third_percent": 0, "fourth": null, "fourth_percent": 0, "nitrogen": 0}, "nominal_atomic_percent": {"Hf": 15.33, "O": 66.67, "Zr": 18.0}, "method": "The learned potential PET-MAD-S 1.6 cooled 6 melts of about 100 atoms (starting temperature 4100 to 4500 K) at 91 to 300 K/ps, with its pressure corrected to DFT's, to 45% of their starting temperature, and then to 300 K in a few ps. r²SCAN+rVV10 then relaxed each glass's atoms and volume at 0 K. Springs kept the hot anions from pairing. So fast a quench leaves more disorder than a real glass has, and the composition may really crystallise or unmix. VASP then calculated the cells in r²SCAN+rVV10 at one k-point, without spin. A learned potential proposes how the ions follow a strain or a field, and directions in which it slides are pinned. That can leave one cell's modulus a fifth too high. The moduli are Voigt's averages, an upper bound. Neighbours are counted within 1.32 times the cation's usual distance to its three nearest anions, and their means are over the cations. The mean bond length averages each kind of bond's median. The formation energy is from the elements' crystals and molecules, with no correction. The electrons' responses are plain r²SCAN's. The spectrum is of independent electrons on a finer mesh, with the empty bands raised by HSE06's shift. Tauc's line is fitted where α is 30,000 to 200,000 per cm, and no gap is given where it ends well below the cells' lowest transitions. The index is at 633 nm, from ε∞ in a finite field, with that spectrum's dispersion.", "check_against_measurements": {"summary": "Against measurements on dense films and bulk glasses of oxides and oxynitrides, this method's mean error, and its root-mean-square error in a change, were: density 1% low and 5% (45 cases); Young's modulus 18% low and 21% (29 cases); index 1% high and 3% (34 cases); dielectric constant κ 3% low and 37% (76 cases); Tauc gap 13% low and 23% (31 cases, and 1 with no value). Over amorphous materials of all sorts, they were 1% high and 2% for 50 bond lengths, and 1% high and 13% for 53 coordination numbers. No formation energy or thermal conductivity was compared.", "properties": {"density": {"bar": "met", "least_change_taken_as_resolved": "12%"}, "Young's modulus": {"bar": "missed, with an error in a change of 21% (23% among films), against a bar of 11% and 64% for predicting no change", "least_change_taken_as_resolved": "26%"}, "refractive index": {"bar": "missed, with an error in a change of 4.1% among films, against a bar of 3.5% and 19% for predicting no change", "least_change_taken_as_resolved": "7%"}, "dielectric constant κ": {"bar": "missed, with an error in a change of 37% (45% among films), against a bar of 15% and 90% for predicting no change", "least_change_taken_as_resolved": "57%"}, "Tauc gap": {"bar": "missed, with an error in a change of 23%, against a bar of 9% and 39% for predicting no change", "least_change_taken_as_resolved": "26%"}, "mean bond length": {"bar": "missed, with an error in a change of 2.7% among films, against a bar of 2% and 22% for predicting no change", "least_change_taken_as_resolved": "4%"}, "mean coordination number": {"bar": "missed, with an error in a change of 13% (15% among films), against a bar of 10% and 69% for predicting no change", "least_change_taken_as_resolved": "17%"}}}, "known_limit": "In the comparison with measurements, five of nine films with much La or Zr had a calculated κ of 1.6 to 1.8 times the measured one, though two of LaLuO₃ had a third too little. So a rise in κ that comes from adding either may not be real.", "density_g_per_cm3": {"mean": 7.14, "standard_error": 0.108, "cells": 6}, "youngs_modulus_gpa": {"mean": 131.815, "standard_error": 5.276, "cells": 6}, "refractive_index": {"mean": 2.118, "standard_error": 0.014, "cells": 4}, "static_dielectric_constant": {"mean": 19.63, "standard_error": 0.801, "cells": 4}, "tauc_gap_ev": {"mean": 5.19, "standard_error": 0.039, "cells": 4}, "mean_coordination": {"mean": 6.385, "standard_error": 0.072, "cells": 6}, "mean_bond_length_angstrom": {"mean": 2.118, "standard_error": 0.003, "cells": 6}, "formation_energy_ev_per_atom": {"mean": -3.667, "standard_error": 0.007, "cells": 6}, "neighbours": {"Hf": {"O": {"number": 6.315, "median_distance_angstrom": 2.103}}, "O": {"Hf": {"number": 1.452, "median_distance_angstrom": 2.103}, "Zr": {"number": 1.74, "median_distance_angstrom": 2.13}}, "Zr": {"O": {"number": 6.444, "median_distance_angstrom": 2.13}}}, "spectrum": {"note": "Near and below the gap it includes the defect states that so fast a quench leaves.", "photon_energy_ev": [4.2, 4.7, 5.2, 5.7, 6.2, 6.7, 7.2, 7.7, 8.2], "epsilon_2": [0.0, 0.001, 0.048, 0.414, 1.5, 3.018, 4.481, 5.36, 5.622]}, "notes_on_the_results": {"remarks": ["2 of the 6 melts showed Bragg peaks at first, and ended amorphous only when cooled again, faster.", "HSE06's highest filled and lowest empty levels at Γ, which may be a defect's, lie 5.28, 4.97, 4.81, 4.77 eV apart in the cells. It puts the six levels on each side of the gap 1.12 eV further apart, on average, than r²SCAN does.", "Tauc's line is fitted to the cells' mean r²SCAN spectrum of independent electrons, raised by that much, where α is 30,000 to 200,000 cm⁻¹. α first reaches 10,000 cm⁻¹ at 5.35 eV and 100,000 cm⁻¹ at 6.00 eV.", "The cells' own indices are 2.077, 2.140, 2.125, 2.130, and those cells' mean density is 7.091 g/cm³."]}, "run_times": ["melt and quench on the learned potential PET-MAD-S 1.6 (with VASP's single points, to correct its pressure), 6 runs (99 to 102 atoms): 7,047 to 10,570 s each on 4 vCPUs (AMD EPYC).", "r²SCAN+rVV10 relaxation in VASP, 6 runs (99 to 102 atoms): 249 to 470 s each on 16 vCPUs (AMD EPYC, Intel Xeon).", "r²SCAN response to a field in VASP, 4 runs (99 to 102 atoms): 1,124 to 2,109 s each on 16 vCPUs (AMD EPYC, Intel Xeon).", "r²SCAN+rVV10 force constants in VASP, 4 runs (99 to 102 atoms): 477 to 1,053 s each on 16 vCPUs (AMD EPYC, Intel Xeon).", "r²SCAN+rVV10 elastic constants in VASP, 6 runs (99 to 102 atoms): 745 to 2,240 s each on 16 vCPUs (AMD EPYC, Intel Xeon).", "HSE06 levels in VASP, 4 runs (99 to 102 atoms): 198 to 410 s each on 16 vCPUs (AMD EPYC).", "r²SCAN optical spectrum in VASP, 4 runs (99 to 102 atoms): 616 to 945 s each on 16 vCPUs (AMD EPYC)."]}